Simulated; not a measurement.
{"material": "amorphous Ge₂₄Se₅₀Te₂₆", "nominal_atomic_percent": {"Ge": 24.0, "Se": 50.0, "Te": 26.0}, "how_its_cells_were_made": "A learned potential (a NEP) cooled 6 melts of about 100 atoms (starting temperature 1200 K) at 0.7 K/ps, under 0.3 GPa, and another, PET-MAD, annealed them. VASP, in r²SCAN+rVV10 without spin, then relaxed each glass's atoms and volume at 0 K. The melts were cooled under a load, which was chosen to bring six trial glasses near their measured densities. So fast a quench leaves more disorder than a real glass has, and the composition may really crystallise or unmix.", "cell": "Number 1 of 6. One cell's values scatter about the glass's.", "atoms_in_the_cell": {"Ge": 24, "Se": 50, "Te": 26}, "structure": {"method": "A learned potential's quench, last relaxed in r²SCAN+rVV10 by our DFT code.", "cubic_cell_side_angstrom": 14.955, "positions_angstrom": {"Ge": [[10.68, 5.16, 3.22], [13.42, 11.22, 14.51], [14.47, 13.26, 4.89], [8.61, 3.48, 4.52], [10.27, 6.09, 11.4], [2.95, 14.95, 5.51], [1.39, 8.28, 8.12], [8.05, 12.38, 12.18], [12.79, 14.38, 7.77], [1.5, 9.51, 13.88], [14.94, 3.18, 14.85], [10.56, 11.8, 9.37], [4.65, 12.18, 3.97], [4.5, 11.07, 12.77], [14.34, 11.21, 8.16], [10.68, 10.5, 1.83], [7.43, 7.2, 9.43], [12.48, 13.78, 1.87], [7.07, 5.26, 7.24], [5.25, 14.47, 11.52], [12.34, 2.63, 1.47], [4.35, 7.52, 7.69], [2.62, 2.07, 11.43], [3.86, 9.9, 1.43]], "Se": [[5.37, 12.3, 6.24], [10.91, 14.14, 9.21], [6.72, 10.39, 12.31], [5.79, 8.86, 9.02], [9.32, 10.19, 14.85], [12.44, 6.73, 3.14], [0.86, 10.05, 9.62], [8.52, 11.08, 8.39], [8.41, 5.76, 3.73], [2.85, 10.75, 3.41], [8.1, 1.78, 2.95], [10.41, 4.0, 1.17], [8.82, 6.83, 7.53], [11.52, 6.71, 13.36], [13.16, 10.12, 12.42], [11.81, 6.55, 9.66], [14.3, 7.63, 7.08], [14.47, 8.35, 13.25], [4.07, 11.84, 0.01], [9.56, 3.9, 11.56], [3.2, 9.17, 12.25], [14.57, 12.93, 2.54], [14.71, 13.44, 8.84], [12.97, 1.95, 14.27], [7.38, 13.99, 10.58], [7.54, 3.04, 6.6], [0.64, 4.71, 13.22], [4.28, 1.04, 9.99], [10.97, 3.58, 4.94], [11.9, 0.87, 2.98], [4.4, 1.85, 5.94], [1.75, 1.62, 0.27], [5.38, 0.33, 13.76], [12.49, 13.42, 14.47], [10.54, 12.68, 2.75], [2.97, 9.02, 6.5], [5.3, 6.2, 5.96], [12.85, 9.72, 1.34], [2.67, 6.55, 9.14], [10.2, 11.41, 11.69], [9.59, 9.19, 3.52], [12.15, 10.27, 8.5], [3.69, 12.69, 11.27], [6.31, 5.09, 9.48], [14.23, 3.98, 2.05], [8.66, 7.88, 11.3], [12.24, 13.37, 5.7], [2.15, 8.33, 0.9], [0.82, 11.67, 14.54], [3.76, 14.31, 3.35]], "Te": [[0.51, 0.7, 5.26], [3.53, 5.55, 14.37], [7.15, 6.56, 13.9], [13.66, 5.81, 11.3], [11.15, 2.87, 9.36], [3.15, 13.05, 7.24], [11.58, 8.39, 4.86], [9.54, 7.49, 0.01], [6.12, 8.94, 2.18], [4.32, 3.9, 12.25], [0.1, 10.84, 5.66], [13.29, 2.99, 11.08], [1.41, 4.31, 5.72], [8.82, 14.59, 6.47], [5.72, 5.42, 1.07], [0.89, 2.61, 9.48], [12.87, 1.94, 7.26], [1.44, 0.4, 13.07], [6.81, 11.58, 2.65], [8.37, 13.31, 14.6], [6.93, 0.12, 4.5], [9.05, 11.86, 6.06], [3.21, 3.36, 7.66], [7.06, 2.15, 13.31], [14.23, 5.06, 7.21], [9.51, 0.65, 13.75]]}}, "density": {"method": "The volume that VASP's r²SCAN+rVV10 gave after the learned potential's quench.", "known_error": "It was about 4% under the measured density in 32 chalcogenide glasses and films.", "g_per_cm3": 4.47}, "thermal_conductivity": {"method": "Calculated by the harmonic theory of Allen and Feldman, in r²SCAN+rVV10 without spin, by our plane-wave PAW DFT code. That relaxed the cell's atoms again at its volume, to 0.003 eV/Å, and found its force constants by perturbation theory, at 300 eV and Γ. They were interpolated to 4×4×4 wavevectors, with the long-ranged forces of the Born charges. A mode's diffusivity sums its couplings to the others by the heat flux, and we gave that sum's delta function a Gaussian's standard deviation of 0.35 meV, which is four spacings of the lower half of the modes. The modes have Bose–Einstein statistics, and the structure is frozen at every temperature. Anharmonicity, the long free paths of sound waves, any electrons' heat and a film's interfaces are left out.", "known_error": "It usually reads low, and it failed its check on changes. For about 35 chalcogenide glasses and films at room temperature, it gave a median of about 0.75 of the measured value, and 0.6 to 1.15 for eight in ten. Most bulk selenides read about 0.7, as did Ge₂Sb₂Te₅, the best-measured film, while one laboratory's films and two Te-rich glasses mostly read high. It followed the changes among bulk Ge–Ga–Se glasses, but among like tellurides it did worse than assuming none. Other temperatures are unchecked, and many such glasses soften or crystallise below 600 K.", "at_300_k_w_per_m_k": 0.122, "along_x_y_and_z_at_300_k_w_per_m_k": [0.144, 0.131, 0.0927], "by_temperature_w_per_m_k": {"100 K": 0.111, "150 K": 0.118, "200 K": 0.12, "250 K": 0.122, "300 K": 0.122, "400 K": 0.123, "500 K": 0.124, "600 K": 0.124}}, "dielectric_response": {"method": "Perturbation theory in r²SCAN+rVV10 by our DFT code, on one shifted k-point, with the ions' part from the harmonic modes at Γ. One soft mode can dominate that part in a cell.", "known_error": "These weren't checked against measurements, and defect levels in a quenched cell's gap can inflate them. In 99 chalcogenide cells the electronic constant was a median 6% above that of a method in VASP, and the static one 9%. In this cell, the program warned that the k-points may be too few for this response.", "electronic_dielectric_constant": 8.43, "static_dielectric_constant": 15.6, "mean_born_charges_e": {"Ge": 2.43, "Se": -1.24, "Te": 0.14}}, "run_times": ["r²SCAN+rVV10 relaxation, perturbation theory with a field and Allen–Feldman sums in our DFT code (100 atoms): 2,885 s on 16 vCPUs (AMD EPYC)."]}